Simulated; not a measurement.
{"formula": "Sr6MnIn(BO3)6", "space_group": "P-1", "property": "band gap and magnetic moments under pressure", "method": {"name": "r²SCAN+U (U = 1.7 eV on Mn), from cells of slightly less and more volume with the shape and atoms relaxed, at 0 K", "program": "dft", "known_error": "In our tests of r²SCAN on nine mostly stiff crystals without moments, the gap's dE/d ln V was on average 1.0 eV from the measured one and its dE/dP 7 meV per GPa, though a soft crystal's error per GPa can be many times that, and those tests say nothing of a magnet's slopes."}, "notes": ["The remaining notes are on the crystal's structure and ground state.", "In our tests on oxides, the gap in r²SCAN with a U missed measured ones by 0.5 eV on average, and was about as often too wide as too narrow.", "r²SCAN+U can choose the wrong magnetic order, or give one to a crystal that really has none.", "With a U, an order of the d orbitals can distort a crystal far more than it really does."], "caution": "Some of these results are doubtful; see the notes after them.", "values": {"gap_slope_with_pressure_meV_per_GPa": 2.0, "gap_slope_with_log_volume_eV": -0.18, "least_direct_gap_slope_with_log_volume_eV": -0.18, "log_moment_slope_with_log_volume": 0.15, "hydrostatic_bulk_modulus_GPa": 91.7}, "structure": {"cell": {"a": 7.573, "b": 7.585, "c": 7.714, "alpha": 104.63, "beta": 105.54, "gamma": 105.32}, "sites": [["Sr", "2i", 0.153, 0.6695, 0.7624], ["Sr", "2i", 0.2328, 0.8482, 0.337], ["Sr", "2i", 0.3344, 0.2384, 0.8448], ["Mn", "1a", 0, 0, 0], ["In", "1h", 0.5, 0.5, 0.5], ["B", "2i", 0.1266, 0.2057, 0.4603], ["B", "2i", 0.2075, 0.4508, 0.1286], ["B", "2i", 0.449, 0.1309, 0.2064], ["O", "2i", 0.0034, 0.9372, 0.7089], ["O", "2i", 0.0625, 0.3142, 0.5825], ["O", "2i", 0.0713, 0.2679, 0.0044], ["O", "2i", 0.2275, 0.5081, 0.3205], ["O", "2i", 0.268, 0.0029, 0.0684], ["O", "2i", 0.2998, 0.5743, 0.0537], ["O", "2i", 0.3255, 0.2291, 0.5123], ["O", "2i", 0.4282, 0.9436, 0.6982], ["O", "2i", 0.4933, 0.6734, 0.7718]], "relaxed_in": "r²SCAN+U (U = 1.7 eV on Mn)", "starting_structure": "a calculated one from the Materials Cloud three-dimensional crystals database, as copied in the data set Massive Atomic Diversity"}, "ground_state": {"method": "r²SCAN+U", "program": "dft", "energy_above_hull_meV_per_atom": 0, "band_gap_eV": 1.46, "magnetic_order": "ferromagnetic", "kind_of_order_is_decided_in_this_method": false}, "notes_on_the_results": {"notes": ["With 2% less and more volume (steps of 0.02 in ln V), and the shape and atoms relaxed, in the same magnetic order, the pressure changes by +1.93 and −1.74 GPa, which is a bulk modulus of 91.7 GPa. Each 1% of volume changes a by 0.37%, b by 0.35% and c by 0.39%, and the angles too.", "The r²SCAN+U gap changes by +3 meV when squeezed and by −4 meV when stretched, so dE/d ln V is −0.18 eV and dE/dP is 2.0 meV per GPa.", "The gap stays direct, so the least direct gap has nearly the same slope.", "The integral of the spin density's size, which is 0.14 μB per atom, changes by −0.30% when squeezed and by +0.32% when stretched, so d ln m/d ln V is 0.15. The net moment doesn't change.", "A slope of under 1 eV in the volume is within the method's error, so even its sign is unsure.", "The remaining notes are on the crystal's structure and ground state.", "The crystal's relaxation began in space group R-3 with 32 atoms in the primitive cell, and didn't keep that symmetry.", "The magnetic order is undecided, since the lowest states are too close to rank with confidence. The spins lie 7.6 Å or more apart and hardly couple, so they would be paramagnetic at all but the lowest temperatures.", "The gap depends on the order: in r²SCAN+U and on the same k-points, another state, with opposed spins and no net moment, has a gap that is 0.07 eV wider."]}, "run_times": {"this_property": ["r²SCAN+U relaxation in a fixed cell, 9 runs (32 atoms, 120 k-points, spin-polarised): from 65 s (1 step) to 2.9 min (6 steps) on 16 vCPUs (AMD EPYC), summing to 19 min.", "r²SCAN+U single point with band energies, 3 runs (32 atoms, 120 k-points, spin-polarised): from 49 s (bands at 53 k-points) to 69 s (bands at 77 k-points) on 16 vCPUs (AMD EPYC), summing to 2.8 min.", "Together these used 5.9 vCPU-hours."]}}